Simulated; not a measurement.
{"formula": "Ba2Pt3ZnSn4", "space_group": "P-4m2", "property": "plasma frequency and Fermi velocity", "method": {"name": "r²SCAN", "program": "The DFT code and BoltzTraP2 26.3.1", "known_error": "In our tests on 28 metals, its plasma frequencies missed the measured ones by 13% in the median and were mostly too high, most of all in the magnets Fe and FeSn, at 1.7 and 2.6 times the measured."}, "notes": ["BoltzTraP2 interpolated the bands from 1365 irreducible k-points. The sums over the Fermi surface are at 300 K, without spin–orbit coupling. The plasma frequency is Drude's, unscreened. All electrons are taken to have one mean free path λ, which isn't calculated. Correlations that make electrons heavier are left out."], "structure": {"cell": {"a": 4.747, "c": 10.837}, "sites": [["Ba", "2g", 0, 0.5, 0.2451], ["Pt", "1a", 0, 0, 0], ["Pt", "2g", 0, 0.5, 0.6217], ["Zn", "1b", 0.5, 0.5, 0], ["Sn", "1c", 0.5, 0.5, 0.5], ["Sn", "1d", 0, 0, 0.5], ["Sn", "2g", 0, 0.5, 0.872]], "relaxed_in": "r²SCAN", "starting_structure": "a calculated one from the Alexandria database"}, "values": {"plasma_frequency_eV": 4.42, "rms_fermi_velocity_1e5_m_per_s": 6.4, "resistivity_times_mean_free_path_1e-16_ohm_m2": 16.8, "lowest_plasma_frequency_eV": 3.29, "highest_plasma_frequency_eV": 4.89, "resistivity_times_mean_free_path_along_best_axis_1e-16_ohm_m2": 13.7, "resistivity_times_mean_free_path_along_worst_axis_1e-16_ohm_m2": 30.2}, "ground_state": {"method": "r²SCAN", "program": "dft", "energy_above_hull_meV_per_atom": 16, "magnetic_order": "none"}, "notes_on_the_results": {"notes": ["The plasma frequency is 4.89 eV in the ab plane and 3.29 along c, with a root mean square of 4.42. On their own k-mesh, these sums have 0.45 states per eV and atom at the Fermi level.", "The resistivity times λ is 13.7 × 10⁻¹⁶ Ω m² in the ab plane and 30.2 along c, with a harmonic mean of 16.8."]}, "run_times": {"this_property": ["r²SCAN single point with band energies (10 atoms, 196 k-points, bands at 40 k-points): 25 s on 4 vCPUs (AMD EPYC).", "r²SCAN single point with band energies, 8 runs (10 atoms, 196 k-points): from 14 s (bands at 93 k-points) to 63 s (bands at 1,365 k-points) on 16 vCPUs (AMD EPYC), summing to 4.6 min.", "BoltzTraP2, band interpolation and Boltzmann transport, 5 runs (10 atoms, 6 bands): from 5 s (40 irreducible k-points) to 15 s (1,365 irreducible k-points) on 4 vCPUs (AMD EPYC), summing to 39 s.", "Together these used 77 vCPU-minutes."]}}